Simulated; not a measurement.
{"formula": "KCuO", "space_group": "I4/mmm", "property": "band gap under pressure", "method": {"name": "r²SCAN, from cells of slightly less and more volume with the shape and atoms relaxed, at 0 K", "program": "dft", "known_error": "In our tests of r²SCAN on nine mostly stiff crystals without moments, the gap's dE/d ln V was on average 1.0 eV from the measured one and its dE/dP 7 meV per GPa, though a soft crystal's error per GPa can be many times that."}, "notes": ["The remaining notes are on the crystal's structure and ground state.", "r²SCAN puts Cu's and Ag's filled d levels too high, so such a compound's gap is typically 0.8 to 1.5 eV too narrow, and can close."], "values": {"gap_slope_with_pressure_meV_per_GPa": 39.3, "gap_slope_with_log_volume_eV": -1.39, "least_direct_gap_slope_with_log_volume_eV": -1.6, "hydrostatic_bulk_modulus_GPa": 35.4}, "structure": {"cell": {"a": 9.246, "c": 5.487}, "sites": [["K", "8i", 0.3105, 0, 0], ["Cu", "8h", 0.3609, 0.3609, 0], ["O", "8j", 0.2218, 0.5, 0]], "relaxed_in": "r²SCAN", "starting_structure": "a measured one from the Crystallography Open Database"}, "ground_state": {"method": "r²SCAN", "program": "dft", "energy_above_hull_meV_per_atom": 0, "band_gap_eV": 1.6, "magnetic_order": "none"}, "notes_on_the_results": {"notes": ["With 2% less and more volume (steps of 0.02 in ln V), and the shape and atoms relaxed, the pressure changes by +0.74 and −0.68 GPa, which is a bulk modulus of 35.4 GPa. Each 1% of volume changes a by 0.31% and c by 0.38%.", "The r²SCAN gap changes by +26 meV when squeezed and by −30 meV when stretched, so dE/d ln V is −1.39 eV and dE/dP is 39.3 meV per GPa.", "The least direct gap changes by +30 meV when squeezed and by −34 meV when stretched, so its dE/d ln V is −1.60 eV and its dE/dP is 45.4 meV per GPa."]}, "run_times": {"this_property": ["r²SCAN relaxation in a fixed cell, 5 runs (12 atoms, 160 k-points): from 7 s (1 step) to 15 s (4 steps) on 16 vCPUs (AMD EPYC), summing to 47 s.", "r²SCAN single point with band energies, 3 runs (12 atoms, 45 k-points, bands at 24 k-points): 10 to 12 s each on 4 vCPUs (AMD EPYC), summing to 33 s.", "Together these used 15 vCPU-minutes."]}}